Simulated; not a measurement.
{"property": "XPS core-level shifts at a defect", "host": "silicon", "formula": "Si", "space_group": "Fd-3m", "defect": "Bi on a site of Si next to Bi on a site of Si", "symbol": "Bi_Si–Bi_Si(0)", "charge": 0, "series": ["Core-level shifts of Bi in silicon", "Core-level shifts of the host's atoms around a guest on a site of Si next to Bi on a site of Si in silicon"], "method": "Every value is calculated by DFT, and not measured, in the plane-wave PAW program VASP 6.6.1. The cell has 216 sites, on a lattice from r²SCAN in our DFT code, with one mean-value k-point, a cutoff of 320 eV and the PAW files Bi_d and Si_GW. The start is the lowest state of this charge in an earlier search of many sites, shapes and spins, in r²SCAN and HSE06. Its relaxation is in the meta-GGA r²SCAN, as a closed shell. That state's bonds, charges and core levels are used to choose at most three atoms, within 5.5 Å of the defect. On that structure, r²SCAN, the screened hybrid HSE06 and the GGA PBEsol give each one's binding energy as the difference of two total energies (ΔSCF), without and with a whole core hole. Its electron leaves the cell, the valence electrons relax, and the atoms and the other core electrons are held. The hole has no spin, and there is no spin–orbit coupling. Such an energy holds a constant of the PAW file, so only its shift is given, from a reference in the same supercell. Our own code aligns each cell with the perfect one by its far atoms' core levels, and takes out the potential of a charged defect's images, as Kumagai and Oba's point charges (Phys. Rev. B 89, 195205) in the crystal's calculated static permittivity. The warm-ups start from neutral atoms' density, which in a charged cell draws a harmless warning from VASP's mixer (BRMIX).", "definitions": "A positive shift is to a higher binding energy. It's that between two peaks of one sample, with one Fermi level, in the limit of few defects. A defect that moves the Fermi level also moves all the peaks together, which isn't counted. A charged defect's own potential is counted, with no screening by free carriers or by a nearby defect of the other sign. The initial-state part is from the Kohn–Sham core level in the ground state, and the screening part is the rest, which is negative where the electrons screen the hole better than at the reference. The final state is the one that an SCF with a closed shell reached, and there are no satellites, widths or intensities. Few atoms lie beside a dilute defect, so a shift doesn't show that its peak could be seen. A small v is a vacancy.", "lab_check": "This method missed its lab check, whose mark was a mean miss of 25%. On 36 shifts of a host's atom with one or two known bonds changed, r²SCAN's mean miss was 0.63 eV, or 56% of the measured shifts' mean size (59% in HSE06 and 52% in PBEsol). Of the 34 that were measured at 0.3 eV or more, it gave 33 the right sign and 1 almost no shift, but it gave the smaller shift of Si–H in silicon the wrong sign. All are lines of O, C, Si, Ge or As, so no metal's line was checked, and none was measured at a lone defect in a bulk crystal. They are of the same bond at a surface, at an interface or in a film, where its strain, screening and charge differ. Our shift was too large in 13 of the 14 where our defect was charged (mostly O–H), and too small in 15 of the 22 where it was neutral. On 6 shifts between two forms of a guest, mostly in heavily doped or implanted samples, r²SCAN's mean miss was 2.55 eV (89%), with every sign right. Most of that miss is from two shifts in SiO₂ between forms of opposite charge, which it made about 2.5 times too large.", "known_error": "In our tests in r²SCAN, a cell about twice as large moved 35 shifts at 16 charged defects by a mean 0.02 eV (1.5% of their mean size) and at most 0.08, and 12 shifts at 6 neutral ones by a mean 0.04 eV (6%) and at most 0.15, at a deep defect in silicon. A cutoff of 600 eV with harder PAW files for the light elements moved 20 shifts by a mean 0.01 eV (0.7%). Like atoms' core levels in the perfect cells differ by up to 0.04 eV, and mostly by under 0.01, so a shift of under 0.1 eV means little. Searching 61 defects again, with three times the random moves, found a lower state at 7 of their 183 stable charges (4%).", "notes": ["With one k-point, atoms that should be alike beside a deep defect in silicon can differ in their places and shifts, and the most shifted of them is the one given. ", "Bi's PAW file holds its 5s and 5p shells frozen. It wasn't tested, but in our tests on gas molecules such files made W's and Pt's 4f shifts 31 and 4% larger than all-electron ΔSCF's in PySCF.", "In our tests on a few gas molecules, the frozen core of this PAW file for Si made Si 2p shifts about 10% larger than all-electron ΔSCF's in PySCF with bonds to F or Cl, and about 20% with bonds to O."], "lines": [{"line": "Bi 4f", "atom": "Bi1", "which": "the defect's own Bi", "neighbours_in_r²SCAN": "3 Si at 2.64 to 2.65 Å and 1 Bi at 3.19 Å", "against": "the line of Bi_Si(+1) in the same crystal", "shift_eV": {"r²SCAN": -0.95, "HSE06": -0.96, "PBEsol": -0.86}, "agreement_between_methods": "The three methods agree on the sign. They span 0.10 eV, or 11% of their mean size.", "parts_in_r²SCAN_eV": {"initial_state": -0.89, "screening": -0.06}, "alignment_and_images_included_in_r²SCAN_eV": -0.17, "reference_sites_in_r²SCAN": [{"neighbours": "4 Si at 2.62 Å"}]}, {"line": "Bi 4f", "atom": "Bi2", "which": "the defect's own Bi", "neighbours_in_r²SCAN": "6 Si at 2.59 to 3.16 Å and 1 Bi at 3.19 Å", "against": "the line of Bi_Si(+1) in the same crystal", "shift_eV": {"r²SCAN": -0.92, "HSE06": -0.97, "PBEsol": -0.79}, "agreement_between_methods": "The three methods agree on the sign. They span 0.18 eV, or 20% of their mean size.", "parts_in_r²SCAN_eV": {"initial_state": -0.7, "screening": -0.22}, "alignment_and_images_included_in_r²SCAN_eV": -0.17, "reference_sites_in_r²SCAN": [{"neighbours": "4 Si at 2.62 Å"}]}, {"line": "Si 2p", "atom": "Si5", "which": "the Si whose bonds the defect changes most, or one of several such, which is on or near a site of its own, 2.6 Å from the nearest part of the defect", "neighbours_in_r²SCAN": "3 Si at 2.32 to 2.36 Å and 1 Bi at 2.60 Å", "against": "the line of Si in the perfect crystal", "shift_eV": {"r²SCAN": -0.1, "HSE06": -0.1, "PBEsol": -0.04}, "agreement_between_methods": "The three methods agree that it's within 0.1 eV of zero. They span 0.06 eV.", "parts_in_r²SCAN_eV": {"initial_state": 0.16, "screening": -0.26}, "alignment_and_images_included_in_r²SCAN_eV": 0.09, "reference_sites_in_r²SCAN": [{"neighbours": "4 Si at 2.36 Å"}]}], "structure_in_r²SCAN": {"shape": "One Bi lies on a 4-fold site of Si, with 3 Si at 2.64 to 2.65 Å and 1 Bi at 3.19 Å. One Bi lies between the sites, with 6 Si at 2.59 to 3.16 Å and 1 Bi at 3.19 Å. A 4-fold site of Si is empty, 2.11 Å from the Bi and 1.09 Å from the Bi. Those two atoms are 3.19 Å apart.", "largest_force_eV_per_Å": 0.02, "triplet_above_the_closed_shell_at_this_structure_and_k_point_eV": 0.49, "nearest_and_most_shifted_atoms": {"columns": "atom, x, y and z (Å from the defect's middle), and initial-state shift (eV; Bi 4f and Si 2p) from its own site in the perfect crystal, or for one of the defect's own atoms from its reference", "rows": ["Bi1 -1.014 1.032 1.014 -0.89", "Bi2 0.818 -0.834 -0.818 -0.70", "Si3 1.759 -1.754 1.418 +0.12", "Si4 -1.418 -1.754 -1.759 +0.12", "Si5 1.753 1.406 -1.753 +0.16", "Si6 0.290 2.643 2.649 +0.05", "Si7 -2.649 2.644 -0.290 +0.05", "Si8 -2.636 -0.289 2.636 +0.08", "Si9 0.160 -3.003 -3.002 +0.05", "Si10 3.002 -3.003 -0.160 +0.05", "Si11 3.002 -0.165 -3.002 +0.07", "Si12 1.552 -4.272 -1.552 +0.10", "Si13 4.278 -1.554 -1.551 +0.09", "Si14 1.551 -1.554 -4.278 +0.09", "Si15 1.579 3.934 1.180 +0.04", "Si16 -1.180 3.934 -1.579 +0.04", "Si17 0.167 2.591 -2.964 +0.09", "Si18 4.355 -4.352 1.183 -0.14", "Si19 -1.183 -4.352 -4.355 -0.14", "Si20 4.350 1.180 -4.350 -0.12"]}, "references": {"Bi_Si(+1)": "One Bi lies on a 4-fold site of Si, with 4 Si at 2.62 Å."}, "primitive_cell_Å": ["0.0000 2.7221 -2.7221", "-2.7221 -2.7221 0.0000", "0.0000 2.7221 2.7221"], "supercell_matrix": [[-3, -6, -3], [-3, 0, 3], [-3, 0, -3]], "nearest_image_Å": 16.3}, "run_times": ["r²SCAN relaxation in VASP, with core levels and a triplet's single point, 2 runs (216 atoms): 765 to 847 s each on 16 vCPUs (AMD EPYC).", "r²SCAN relaxation of the perfect cell in VASP, with core levels and Bader charges (216 atoms): 466 s on 16 vCPUs (AMD EPYC).", "r²SCAN single point in VASP, and its Bader charges in critic2 (216 atoms): 447 s on 16 vCPUs (Intel Xeon).", "r²SCAN single points without a core hole and with each, in VASP, from a semilocal warm-up, 3 runs (216 atoms): 469 to 1,074 s each on 16 vCPUs (AMD EPYC, Intel Xeon).", "HSE06 single point without a core hole, in VASP, from a semilocal warm-up, 3 runs (216 atoms): 1,029 to 1,294 s each on 16 vCPUs (AMD EPYC).", "HSE06 single point with a core hole, in VASP, from a semilocal warm-up, 5 runs (216 atoms): 854 to 1,430 s each on 16 vCPUs (AMD EPYC).", "PBEsol single points without a core hole and with each, in VASP, from a semilocal warm-up, 3 runs (216 atoms): 253 to 655 s each on 16 vCPUs (AMD EPYC, Intel Xeon).", "PBEsol single point without a core hole, in VASP, from a semilocal warm-up (216 atoms): 156 s on 16 vCPUs (AMD EPYC)."]}